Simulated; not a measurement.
{"formula": "Hg3Se2Br2", "space_group": "C2/m", "property": "effective masses", "method": {"name": "r²SCAN+rVV10 without spin–orbit coupling or phonons, as the bare bands' conductivity masses, averaged over each edge's carriers at 300 K", "program": "The DFT code and BoltzTraP2 26.3.1", "known_error": "In our tests against HSE06 with spin–orbit coupling, r²SCAN's mean masses were 8% off for the electrons of 12 semiconductors and 13% off for the holes of nine, which were mostly too light."}, "notes": ["A carrier's mass is the harmonic mean over directions.", "The distance to the next band is the least at one k-point, among the states within 0.1 eV of the edge.", "Spin–orbit coupling on its heavy atoms can change the masses markedly.", "Coordinates of k are in the reciprocal axes of the conventional cell.", "The remaining notes are on the crystal's structure and ground state.", "The gap in r²SCAN+rVV10 is typically 20 to 30% too narrow, by our tests."], "structure": {"cell": {"a": 17.515, "b": 9.339, "c": 9.889, "beta": 90.53}, "sites": [["Hg", "4e", 0.25, 0.25, 0], ["Hg", "4g", 0, 0.2382, 0], ["Hg", "4i", 0.2262, 0, 0.2842], ["Hg", "4i", 0.4723, 0, 0.7263], ["Hg", "8j", 0.1231, 0.224, 0.7044], ["Se", "8j", 0.0202, 0.232, 0.2535], ["Se", "8j", 0.2334, 0.268, 0.2538], ["Br", "4i", 0.1173, 0, 0.5057], ["Br", "4i", 0.1272, 0, 0.9764], ["Br", "4i", 0.3762, 0, 0.4718], ["Br", "4i", 0.3768, 0, 0.0259]], "relaxed_in": "r²SCAN+rVV10", "starting_structure": "a measured one from the Crystallography Open Database"}, "values": {"electron_mass_mₑ": 0.27, "electron_masses_by_direction_mₑ": {"at 2° from a": 0.21, "along b": 0.29, "at 2° from the normal to the ab plane": 0.32}, "electron_density_of_states_mass_mₑ": 0.26, "effective_density_of_conduction_states_at_300_K_per_cm3": 3.4e+18, "conduction_bottom_at": "Γ", "distance_to_the_next_conduction_band_eV": 0.53, "hole_mass_mₑ": 1.1, "hole_masses_by_direction_mₑ": {"along b": 0.73, "at 3° from the normal to the bc plane": 0.92, "at 3° from c": 6.3}, "hole_density_of_states_mass_mₑ": 1.4, "effective_density_of_valence_states_at_300_K_per_cm3": 4e+19, "valence_top_at": "zone-boundary point k = (1, 0, 0)", "distance_to_the_next_valence_band_eV": 0.13}, "ground_state": {"method": "r²SCAN+rVV10", "program": "dft", "energy_above_hull_meV_per_atom": 0, "magnetic_order": "none"}, "run_times": {"this_property": ["r²SCAN+rVV10 single point with band energies, 6 runs (28 atoms, 18 k-points): from 20 s (bands at 23 k-points) to 2.9 min (bands at 259 k-points) on 16 vCPUs (AMD EPYC), summing to 12 min.", "BoltzTraP2, band interpolation and Boltzmann transport (28 atoms, 8 bands, 683 irreducible k-points): 10 s on 4 vCPUs (Intel Xeon).", "Together these used 3.3 vCPU-hours."]}}